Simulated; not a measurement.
{"formula": "Ba12Au5O2", "space_group": "C2/m", "property": "plasma frequency and Fermi velocity", "method": {"name": "r²SCAN", "program": "The DFT code and BoltzTraP2 26.3.1", "known_error": "In our tests on 28 metals, its plasma frequencies missed the measured ones by 13% in the median and were mostly too high, most of all in the magnets Fe and FeSn, at 1.7 and 2.6 times the measured."}, "notes": ["BoltzTraP2 interpolated the bands from 1586 irreducible k-points. The sums over the Fermi surface are at 300 K, without spin–orbit coupling. The plasma frequency is Drude's, unscreened. All electrons are taken to have one mean free path λ, which isn't calculated. Correlations that make electrons heavier are left out."], "caution": "The crystal's structure or ground state is in some doubt; see the notes after the results.", "structure": {"cell": {"a": 17.03, "b": 9.016, "c": 10.604, "beta": 108.26}, "sites": [["Ba", "4i", 0.0042, 0, 0.689], ["Ba", "4i", 0.497, 0, 0.7499], ["Ba", "8j", 0.1484, 0.2723, 0.5712], ["Ba", "8j", 0.1555, 0.2503, 0.0801], ["Au", "2a", 0, 0, 0], ["Au", "4i", 0.2962, 0, 0.655], ["Au", "4i", 0.3078, 0, 0.148], ["O", "4h", 0, 0.1798, 0.5]], "relaxed_in": "r²SCAN", "starting_structure": "a calculated one from the Alexandria database"}, "values": {"plasma_frequency_eV": 1.71, "rms_fermi_velocity_1e5_m_per_s": 2.47, "resistivity_times_mean_free_path_1e-16_ohm_m2": 44.7, "lowest_plasma_frequency_eV": 1.23, "highest_plasma_frequency_eV": 1.98, "resistivity_times_mean_free_path_along_best_axis_1e-16_ohm_m2": 32.9, "resistivity_times_mean_free_path_along_worst_axis_1e-16_ohm_m2": 85.2}, "ground_state": {"method": "r²SCAN", "program": "dft", "energy_above_hull_meV_per_atom": 73, "magnetic_order": "none"}, "notes_on_the_results": {"notes": ["The plasma frequency is 1.98 eV along b, 1.81 at 2° from c and 1.23 at 2° from the normal to the bc plane, with a root mean square of 1.71. On their own k-mesh, these sums have 0.74 states per eV and atom at the Fermi level.", "The resistivity times λ is 32.9 × 10⁻¹⁶ Ω m² along b, 40.0 at 2° from c and 85.2 at 2° from the normal to the bc plane, with a harmonic mean of 44.7.", "The remaining notes are on the crystal's structure and ground state.", "Started from a learned potential's guess instead, DFT relaxes the crystal into another form, with space group C2/m and 39.27 Å³ per atom, which is 4 meV per atom lower.", "Another structure of this formula, one from Alexandria in space group C2/m too but with its atoms arranged differently, lies 6 meV per atom below the crystal."]}, "run_times": {"this_property": ["r²SCAN single point with band energies, 10 runs (19 atoms, 72 k-points): from 51 s (bands at 33 k-points) to 4.6 min (bands at 793 k-points) on 16 vCPUs (Intel Xeon), summing to 21 min.", "BoltzTraP2, band interpolation and Boltzmann transport, 5 runs (19 atoms): from 3 s (11 bands, 33 irreducible k-points) to 13 s (11 bands, 1,586 irreducible k-points) on 4 vCPUs (AMD EPYC), summing to 27 s.", "Together these used 5.6 vCPU-hours."]}}